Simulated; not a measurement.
{"material": "amorphous Ge₆Te₇₈Se₁₆", "family": "selector and phase-change alloys", "design": {"base": "Te", "second": "Se", "second_percent": 16, "third": "Ge", "third_percent": 6, "fourth": null, "fourth_percent": 0}, "nominal_atomic_percent": {"Ge": 6.0, "Se": 16.0, "Te": 78.0}, "method": "A learned potential (a NEP) made 4 melts of about 100 atoms at 1400 K. The DFT code then cooled them on r²SCAN+rVV10's own forces, from 1200 to 300 K at 14 K/ps under 0.3 GPa, at Γ, with large-core PAW datasets, a cutoff of 300 eV, a smearing of 0.15 eV, steps of 10 fs and a loose convergence of the electrons. It then relaxed the atoms and the volume at 0 K, with its usual datasets. The load was chosen to bring six trial glasses near their measured densities when a learned potential cooled them. So fast a quench leaves more disorder than a real glass has, and the composition may really crystallise or unmix. The DFT code calculated the cells in r²SCAN+rVV10 at Γ, without spin. A cell counts as relaxed if no force is over 0.15 eV/Å. A learned potential proposes how the ions follow a strain or a field, and directions in which it slides are pinned. That can leave one cell's modulus a fifth too high. The moduli are Voigt's averages, an upper bound. Neighbours are counted within 0.4 Å of the sum of their covalent radii but not across four-membered rings, and their means are over the atoms. The mean bond length averages each kind of bond's median. The formation energy is from the elements' crystals, in the same build and at the same cutoff but on their own k-meshes, with no correction. The electrons' responses are plain r²SCAN's. ε∞ and the Born charges are by perturbation theory, on a shifted 2×2×2 mesh. The spectrum is the DFT code's, of independent electrons on a 2×2×2 mesh, with the empty bands raised by HSE06's shift. Tauc's line is fitted where α is 100,000 to 400,000 per cm. The index is at 1550 nm, from that spectrum alone. The index leaves out the defects' absorption, below the Tauc gap or under 0.25 eV in r²SCAN. From that cut up to the foot of the range of Tauc's fit, or to 0.2 eV above the cut if that is higher, ε₂ is capped by a curve of Tauc's form, (1 − cut/E)², which is scaled to meet the spectrum there, so that ε₂ falls to zero with no step. That shape is a choice. The index's standard error holds the cut and the cap still. A nearly gapless cell's index can be a fifth from the others'. In plain r²SCAN the mean gap of the cells is 0.59 eV at Γ, but 0.40 eV on the spectrum's mesh, so a gap at Γ can overstate a cell's band gap.", "check_against_measurements": "None of these values has been checked against measurements.", "density_g_per_cm3": {"mean": 5.428, "standard_error": 0.019, "cells": 4}, "youngs_modulus_gpa": null, "refractive_index": {"mean": 4.301, "standard_error": 0.051, "cells": 4}, "static_dielectric_constant": {"mean": 29.021, "standard_error": 0.63, "cells": 3}, "tauc_gap_ev": {"mean": 0.727, "standard_error": 0.044, "cells": 4}, "mean_coordination": {"mean": 2.285, "standard_error": 0.021, "cells": 4}, "mean_bond_length_angstrom": {"mean": 2.714, "standard_error": 0.004, "cells": 4}, "formation_energy_ev_per_atom": {"mean": 0.076, "standard_error": 0.002, "cells": 4}, "reuss_lower_bound_on_youngs_modulus_gpa": null, "neighbours": {"Ge": {"Ge": {"number": 0.167, "median_distance_angstrom": 2.501}, "Se": {"number": 1.625, "median_distance_angstrom": 2.389}, "Te": {"number": 2.083, "median_distance_angstrom": 2.62}}, "Se": {"Ge": {"number": 0.609, "median_distance_angstrom": 2.389}, "Se": {"number": 0.062, "median_distance_angstrom": 2.417}, "Te": {"number": 1.344, "median_distance_angstrom": 2.594}}, "Te": {"Ge": {"number": 0.16, "median_distance_angstrom": 2.62}, "Se": {"number": 0.276, "median_distance_angstrom": 2.594}, "Te": {"number": 1.782, "median_distance_angstrom": 2.818}}}, "spectrum": {"note": "Near and below the gap it includes the defect states that so fast a quench leaves. There one cell's transition can dominate, and so coarse a mesh can exaggerate it.", "photon_energy_ev": [0.2, 0.7, 1.2, 1.7, 2.2, 2.7, 3.2, 3.7], "epsilon_2": [0.0, 3.525, 6.894, 14.194, 17.21, 17.8, 15.261, 11.101]}, "each_cells_hse06_gap_between_levels_at_gamma_ev": [0.978, 0.437, 1.021, 0.987], "hse06_shift_of_the_spectrum_ev": 0.337, "each_cells_refractive_index": [4.202, 4.368, 4.225, 4.406], "notes_on_the_results": {"why_null": "Values of youngs_modulus_gpa and reuss_lower_bound_on_youngs_modulus_gpa that aren't known to be sound are left out.", "remarks": ["Cell 2 gave no response to a field. Its gap in r²SCAN is under 0.25 eV, at Γ or on a 2×2×2 mesh, which is too narrow for a response to a field.", "HSE06's highest filled and lowest empty levels at Γ may be a defect's.", "HSE06's shift is how much further apart it puts the six levels on each side of the gap, on average, than r²SCAN does.", "Tauc's line is fitted to the cells' mean r²SCAN spectrum of independent electrons, raised by HSE06's shift, where α is 100,000 to 400,000 cm⁻¹.", "The cells that have a spectrum have a mean density of 5.428 g/cm³.", "These cells' mean spectrum absorbs at the index's wavelength (α is about 20,000 cm⁻¹, before any cap), so that figure is the real part.", "The index depends on the place and the shape of its cut. With a linear ramp from 0.2 eV below the cut to 0.2 eV above it, in place of the cap, it would be 4.307."]}, "run_times": ["melt and quench on a learned NEP in LAMMPS, and an anneal on PET-MAD-S 1.6, of which only 4 hot melts are used here, 6 runs (100 atoms): 830 to 1,167 s each on 4 vCPUs (AMD EPYC).", "r²SCAN+rVV10 dynamics in the DFT code, for one of a quench's four stages, 16 runs (100 atoms): 179 to 266 s each on one H100.", "r²SCAN+rVV10 relaxation, 4 runs (100 atoms): 262 to 588 s each on 8 vCPUs (AMD EPYC).", "r²SCAN optical spectrum and HSE06 levels in the DFT code, 4 runs (100 atoms): 139 to 535 s each on 16 vCPUs (AMD EPYC, Intel Xeon).", "r²SCAN+rVV10 elastic constants in the DFT code, with the ions' moves proposed by the learned potential PET-MAD-S 1.6, 4 runs (100 atoms): 207 to 589 s each on 16 vCPUs (AMD EPYC, Intel Xeon).", "r²SCAN response to a field in the DFT code, 3 runs (100 atoms): 24 to 43 s each on one H100.", "r²SCAN+rVV10 force constants in the DFT code, along moves proposed by the learned potential PET-MAD-S 1.6, 3 runs (100 atoms): 135 to 188 s each on 16 vCPUs (AMD EPYC)."]}